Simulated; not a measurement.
{"formula": "CrBr3", "space_group": "R-3", "property": "the optical frequencies, with the atoms that move in each", "method": {"name": "lattice dynamics at Γ, starting from the crystal as relaxed in LAK", "program": "VASP 6.6.1", "run_in": "LAK", "as_run": ["VASP calculated the vibrations at Γ from displacements in LAK, for the relaxed crystal, in its magnetic order."], "in_general": "The harmonic frequencies at the zone centre of the primitive cell are calculated in the ground state's own method and magnetic order, for a metal or an insulator. They leave out the longitudinal shift, anharmonicity and the rest of the zone, so they can't show that a crystal is stable. Against 15 or more crystals' measurements, r²SCAN's and HSE06's highest frequency was typically 2 or 3% off, more if soft. Our DFT code gives the force constants, or VASP the forces on displaced atoms, from which our own scripts take them. The scripts impose the crystal's symmetry and the acoustic sum rule, and find the modes.", "caveats": ["It is sometimes given in P3, a subgroup of this structure's R-3."]}, "notes": ["VASP calculated the vibrations at Γ from displacements in LAK, for the relaxed crystal, in its magnetic order."], "values": {"lowest_optical_vibration_at_Γ_in_cm⁻¹": 72, "highest_vibration_at_Γ_without_the_longitudinal_shift_in_cm⁻¹": 295}, "structure": {"cell": {"a": 6.452, "c": 18.669}, "sites": [["Cr", "6c", 0, 0, 0.1664], ["Br", "18f", -0.0213, 0.3129, 0.089]], "relaxed_in": "LAK", "starting_structure": "a measured one from the Crystallography Open Database"}, "notes_on_the_results": {"notes": ["Optical vibrations at Γ in cm⁻¹, each with the element that has the largest share of its kinetic energy: 72 (×2, 100% Br), 81 (97% Br), 103 (100% Br), 111 (×2, 96% Br), 119 (75% Br), 139 (×2, 94% Br), 146 (×2, 91% Br), 151 (×2, 100% Br), 177 (100% Br), 178 (100% Br), 222 (75% Cr), 241 (×2, 78% Cr), 264 (×2, 85% Cr), 295 (80% Cr). In a polar crystal these are the transverse frequencies.", "Each element's frequency in cm⁻¹, if one of its atoms moved in every primitive cell, all in step, with the other atoms held, as a root mean square over sites and directions: Cr 233 and Br 134. The root mean square of all the frequencies at Γ, with the three acoustic ones as zero, is 164 cm⁻¹."]}, "run_times": {"this_calculation": ["VASP, LAK forces in one displaced cell for Γ phonons, 8 runs (8 atoms, 81 k-points, spin-polarised): 4.3 to 5.8 min each on 16 vCPUs, summing to 39 min."]}}